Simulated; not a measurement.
{"material": "amorphous Ge₆Te₈₃Se₁₁", "family": "selector and phase-change alloys", "design": {"base": "Te", "second": "Se", "second_percent": 11, "third": "Ge", "third_percent": 6, "fourth": null, "fourth_percent": 0}, "nominal_atomic_percent": {"Ge": 6.0, "Se": 11.0, "Te": 83.0}, "method": "One cell of this glass. A learned potential (a NEP) made a melt of about 100 atoms at 1400 K. The DFT code then cooled it on r²SCAN+rVV10's own forces, from 1200 to 300 K at 14 K/ps under 0.3 GPa, at Γ, with large-core PAW datasets, a cutoff of 300 eV, a smearing of 0.15 eV, steps of 10 fs and a loose convergence of the electrons. It then relaxed the atoms and the volume at 0 K, with its usual datasets. One cell's values scatter about the glass's. The load was chosen to bring six trial glasses near their measured densities when a learned potential cooled them. So fast a quench leaves more disorder than a real glass has, and the composition may really crystallise or unmix. The DFT code calculated the cells in r²SCAN+rVV10 at Γ, without spin. A cell counts as relaxed if no force is over 0.15 eV/Å. A learned potential proposes how the ions follow a strain or a field, and directions in which it slides are pinned. That can leave one cell's modulus a fifth too high. The moduli are Voigt's averages, an upper bound. Neighbours are counted within 0.4 Å of the sum of their covalent radii but not across four-membered rings, and their means are over the atoms. The mean bond length averages each kind of bond's median. The formation energy is from the elements' crystals, in the same build and at the same cutoff but on their own k-meshes, with no correction. The electrons' responses are plain r²SCAN's. ε∞ and the Born charges are by perturbation theory, on a shifted 2×2×2 mesh. The spectrum is the DFT code's, of independent electrons on a 2×2×2 mesh, with the empty bands raised by HSE06's shift. Tauc's line is fitted where α is 100,000 to 400,000 per cm. The index is at 1550 nm, from that spectrum alone. The index leaves out the defects' absorption, below the Tauc gap or under 0.25 eV in r²SCAN. From that cut up to the foot of the range of Tauc's fit, or to 0.2 eV above the cut if that is higher, ε₂ is capped by a curve of Tauc's form, (1 − cut/E)², which is scaled to meet the spectrum there, so that ε₂ falls to zero with no step. That shape is a choice. The cut, and the share of ε₂ that the cap keeps, are the whole glass's. A nearly gapless cell's index can be a fifth from the others'. In plain r²SCAN this cell's gap is 0.48 eV at Γ, but 0.19 eV on the spectrum's mesh, so a gap at Γ overstates its band gap.", "check_against_measurements": "None of these values has been checked against measurements.", "atoms_in_the_cell": {"Ge": 6, "Se": 11, "Te": 83}, "density_g_per_cm3": 5.533, "youngs_modulus_gpa": null, "mean_coordination": 2.32, "mean_bond_length_angstrom": 2.748, "formation_energy_ev_per_atom": 0.084, "refractive_index": 4.511, "tauc_gap_ev": 0.649, "bulk_modulus_gpa": null, "shear_modulus_gpa": null, "hse06_gap_between_levels_at_gamma_ev": 0.725, "failures": ["It gave no response to a field. Its gap in r²SCAN is under 0.25 eV, at Γ or on a 2×2×2 mesh, which is too narrow for a response to a field."], "structure_relaxed_by_dft": {"cubic_cell_side_angstrom": 15.284, "positions_angstrom": {"Ge": [[1.71, 8.442, 8.651], [10.194, 4.117, 0.707], [10.932, 14.051, 8.579], [6.628, 8.539, 14.874], [6.157, 12.011, 0.149], [9.18, 6.496, 13.75]], "Se": [[4.015, 1.744, 1.243], [5.06, 10.336, 14.166], [10.757, 9.739, 3.052], [11.042, 1.924, 1.53], [4.253, 6.235, 2.529], [14.215, 4.225, 11.092], [5.997, 4.946, 8.099], [9.738, 13.561, 10.592], [0.605, 9.63, 10.477], [9.297, 15.025, 7.059], [11.778, 12.263, 7.24]], "Te": [[12.06, 7.708, 0.031], [2.207, 9.404, 2.445], [14.419, 7.71, 11.506], [7.053, 7.429, 12.296], [5.685, 1.251, 12.74], [10.416, 9.696, 12.035], [7.136, 13.646, 13.651], [14.497, 8.653, 1.389], [14.167, 15.269, 6.549], [6.205, 2.465, 15.158], [1.67, 11.896, 14.446], [9.609, 6.047, 8.801], [12.41, 1.192, 4.798], [3.891, 4.437, 6.645], [5.944, 1.439, 5.528], [7.811, 4.259, 2.591], [15.029, 5.692, 4.978], [10.858, 3.531, 8.86], [12.742, 4.329, 6.865], [11.788, 3.865, 12.081], [1.126, 3.236, 1.81], [5.17, 3.714, 4.017], [9.359, 10.503, 9.646], [12.589, 8.431, 8.386], [2.842, 0.44, 4.623], [0.34, 14.874, 3.785], [3.259, 7.903, 4.566], [3.781, 13.079, 11.714], [2.677, 8.104, 13.818], [0.066, 9.632, 14.114], [2.058, 4.687, 9.037], [5.726, 12.568, 6.419], [5.583, 14.505, 9.987], [4.179, 3.221, 11.446], [7.282, 0.191, 3.452], [7.847, 1.109, 8.7], [9.407, 0.803, 11.037], [15.259, 6.504, 8.168], [12.913, 12.751, 2.521], [1.269, 3.096, 5.293], [5.09, 6.355, 13.97], [14.469, 11.63, 4.652], [2.276, 9.958, 6.641], [11.106, 14.15, 4.007], [9.958, 7.555, 2.086], [1.033, 6.06, 12.736], [4.625, 13.152, 1.982], [13.829, 12.441, 11.788], [14.817, 13.63, 14.107], [7.494, 7.675, 4.059], [2.371, 5.581, 0.92], [5.767, 7.547, 8.153], [8.955, 3.75, 13.62], [1.634, 12.047, 3.363], [2.262, 12.251, 9.577], [0.014, 1.904, 11.515], [8.575, 5.236, 6.281], [0.564, 2.514, 7.9], [8.364, 11.725, 6.012], [3.808, 7.727, 10.073], [12.737, 4.831, 14.829], [13.593, 11.024, 8.691], [8.736, 15.113, 0.091], [3.17, 14.818, 0.348], [10.987, 5.051, 4.815], [9.142, 2.271, 3.957], [14.348, 8.701, 4.647], [14.036, 4.509, 2.57], [10.913, 6.904, 11.682], [12.066, 0.332, 13.197], [2.649, 14.26, 7.097], [6.161, 9.808, 2.943], [5.097, 10.698, 8.408], [13.174, 1.759, 0.013], [2.072, 2.566, 13.164], [15.249, 13.856, 9.915], [11.694, 8.994, 5.484], [8.446, 9.034, 6.397], [8.174, 11.144, 1.527], [6.786, 11.16, 10.588], [12.631, 0.695, 9.013], [3.591, 0.879, 9.001], [11.065, 13.657, 14.893]]}}, "notes_on_the_results": {"why_null": "Values of youngs_modulus_gpa, bulk_modulus_gpa and shear_modulus_gpa that aren't known to be sound are left out."}, "run_times": ["melt and quench on a learned NEP in LAMMPS, and an anneal on PET-MAD-S 1.6, of which only 4 hot melts are used here, 6 runs (100 atoms): 1,014 to 1,078 s each on 4 vCPUs (AMD EPYC).", "r²SCAN+rVV10 dynamics in the DFT code, for one of a quench's four stages, 16 runs (100 atoms): 185 to 242 s each on one H100.", "r²SCAN+rVV10 relaxation, 4 runs (100 atoms): 129 to 246 s each on 8 vCPUs (AMD EPYC, Intel Xeon).", "r²SCAN optical spectrum and HSE06 levels in the DFT code, 4 runs (100 atoms): 179 to 404 s each on 16 vCPUs (AMD EPYC, Intel Xeon).", "r²SCAN+rVV10 elastic constants in the DFT code, with the ions' moves proposed by the learned potential PET-MAD-S 1.6, 4 runs (100 atoms): 253 to 541 s each on 16 vCPUs (AMD EPYC, Intel Xeon).", "r²SCAN response to a field in the DFT code, 2 runs (100 atoms): 29 to 41 s each on one H100.", "r²SCAN+rVV10 force constants in the DFT code, along moves proposed by the learned potential PET-MAD-S 1.6, 2 runs (100 atoms): 123 to 183 s each on 16 vCPUs (AMD EPYC)."]}